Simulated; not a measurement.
{"material": "P6₃/mmc Ta₂AlC(0001) on Pm-3m YbHg(111)", "family": "joints between two conductors", "design": {"substrate": "YbHg", "film": "Ta2AlC", "fit": 1}, "method": "One abrupt interface between two stoichiometric slabs in vacuum, at 0 K, with the film strained to the substrate. Indices are on the axes of each space group's standard setting. Each crystal was relaxed beforehand in r²SCAN+rVV10 in VASP. The learned potential PET-MAD ranked its faces and endings, and with D3 chose the arrangement, and but for magnetic metals and some other magnets set the film's thinning and inner displacements and each slab's far face, which DFT holds as they are. r²SCAN+rVV10 in our DFT code (PAW, 480 eV, dipole correction) relaxed up to 6 Å on each side of the interface, and the same atoms of each slab alone, for up to three pairs of endings. The values are those of the pair with the highest work of separation less the cost of its two cuts, which is the potential's less what the bare slabs gain in DFT.", "check_against_measurements": {"summary": "The works were compared with published values for 30 pairs. The 6 pairs of solid elements, whose values rest on estimated surface energies, were 0.27 J/m² off (root mean square), but the 24 of a metal on a carbide, nitride or boride, mostly measured as liquid drops and then raised by 28% (the median by which the solid metals' calculated surface energies exceed their liquids' measured surface tensions), were 1.3 J/m² too high on average, and their differences hardly beat predicting none (1.15 against 1.26 J/m²). The work functions of 41 faces, nearly all of elements, were 0.31 eV off, and 0.11 eV too low on average. Works between other compounds, and the distance, are unchecked. About a fifth of the library was added after this comparison: most of its magnets, ordered alloys and semimetals, every crystal of over 24 atoms, and those with Pr, Nd or a noble gas.", "properties": {"work of separation": {"bar": "missed, with an error in a change of 1.18 J/m², against a bar of 0.45 and 1.44 for predicting no change", "least_change_taken_as_resolved": "1.45 J/m²"}, "contact potential": {"bar": "missed, with an error in a change of 0.41 eV, against a bar of 0.30 and 0.82 for predicting no change", "least_change_taken_as_resolved": "0.45 eV"}}}, "warnings": ["Nothing tests how far the two crystals would react in time, or whether this interface could be grown. Other faces, endings or oxygen contents can give very different values."], "caution": "Some of these results are doubtful; see the notes after them.", "substrate": {"formula": "YbHg", "space_group": "Pm-3m", "lattice_lengths_A": [3.637, 3.637, 3.637], "face": "(111)", "cells_in_the_ending": 1, "outer_planes_before_relaxing": "Hg, Yb at 1.0 Å, Hg at 2.1 Å", "on_the_relaxed_bare_face": "each element's outermost atom lies at a depth of 0.0 Å for Hg and 0.8 Å for Yb", "bare_work_function_eV": 3.62}, "film": {"formula": "Ta2AlC", "space_group": "P6_3/mmc", "lattice_lengths_A": [3.068, 3.068, 13.912], "face": "(0001)", "cells_in_the_ending": 1, "outer_planes_before_relaxing": "Ta, C at 1.3 Å, Ta at 2.5 Å", "on_the_relaxed_bare_face": "each element's outermost atom lies at a depth of 0.0 Å for Ta, 1.3 Å for C and 4.8 Å for Al", "note": "The lattice lengths are the unstrained crystal's, and the bare levels the strained film's.", "bare_work_function_eV": 5.23}, "fit": "3 cells of Ta₂AlC(0001) on 1 of YbHg(111), with [01-10] along [10-1], in 22.9 Å² and 36 atoms; the film is strained by −3.2% and −3.2% in the plane and +2.5% along its normal", "values": {"work_of_separation_J_per_m2": 2.82, "shortest_distance_across_A": 2.93, "contact_potential_eV": 1.61}, "standard_errors": {}, "definitions": {"work_of_separation_J_per_m2": "The energy to part the interface into two relaxed slabs, with the film still strained.", "shortest_distance_across_A": "The shortest distance between an atom of the substrate and one of the film.", "contact_potential_eV": "The film's work function less the substrate's, on the bare faces that join."}, "search": ["the learned potential PET-MAD, with D3's dispersion, relaxed 32 placings of 4 pairs of endings, and has a work of separation of 2.84 J/m² for this one", "YbHg ends, before relaxing and in one cell of its face, in Hg, Yb at 1.0 Å, Hg at 2.1 Å", "Ta₂AlC ends, before relaxing and in one cell of its face, in Ta, C at 1.3 Å, Ta at 2.5 Å", "the potential has no spin, and was given Ca in place of Yb"], "other_endings": ["in the same DFT with YbHg ending in Yb, Hg at 1.0 Å, Yb at 2.1 Å, which ranks 0.38 J/m² behind: contact potential +2.54 eV and work of separation 2.44 J/m², with a bare work function of 2.69 eV for YbHg and Ta–Hg nearest across (its joined cell's furthest atom, of Hg, moved 0.71 Å)", "in the same DFT with Ta₂AlC ending in Al, Ta at 2.2 Å, which ranks 0.59 J/m² behind: contact potential +0.66 eV and work of separation 2.28 J/m², with a bare work function of 4.28 eV for Ta₂AlC and Al–Hg nearest across (its joined cell's furthest atom, of Yb, moved 0.20 Å)"], "bonding": "shortest distance across 2.93 Å (Ta–Hg, the film's atom first); contacts within 1.17 times their covalent radii and 0.7 Å of both atoms' shortest: Ta–Hg 26.2 per nm² at 2.93–3.12 Å, Ta–Yb 13.1 per nm² at 3.54–3.56 Å", "structure": {"cell_A": [[5.144, 0.0, 0.0], [-2.572, 4.455, 0.0], [0.0, 0.0, 40.32]], "symbols": "Yb Hg Yb Hg Yb Hg Yb Hg Yb Hg Yb Hg Al Ta C Ta Al Ta C Ta Al Ta C Ta Al Ta C Ta Al Ta C Ta Al Ta C Ta", "substrate_atoms": 12, "positions_from_the_learned_potential_A": [[2.57, 4.45, 7.06], [-0.0, 2.97, 8.25], [2.57, 1.48, 9.35], [5.14, 0.0, 10.35], [-0.0, 2.97, 11.52], [2.57, 1.48, 12.65], [5.14, 0.0, 13.7], [0.0, 2.97, 14.77], [2.58, 1.49, 15.91], [-2.53, 4.45, 18.77], [0.04, 2.97, 18.14], [2.62, 1.49, 18.95], [0.07, 2.98, 33.26], [1.78, 0.01, 31.01], [3.49, 0.01, 29.72], [0.06, 2.98, 28.42], [1.78, 0.01, 26.16], [0.07, 2.98, 23.9], [3.5, 0.02, 22.59], [1.78, 0.01, 21.31], [0.07, 0.01, 33.26], [-0.79, 1.49, 31.01], [0.92, 1.5, 29.72], [0.06, 0.01, 28.42], [-0.79, 1.5, 26.16], [0.07, 0.01, 23.9], [0.93, 1.49, 22.59], [-0.78, 1.5, 21.3], [2.64, 1.49, 33.26], [1.78, 2.98, 31.01], [-1.65, 2.98, 29.72], [2.64, 1.5, 28.42], [1.78, 2.98, 26.16], [2.64, 1.5, 23.9], [-1.65, 2.98, 22.59], [1.78, 2.99, 21.31]], "relaxed_positions_A": [[2.57, 4.45, 7.06], [-0.0, 2.97, 8.25], [2.57, 1.48, 9.35], [5.14, 0.0, 10.35], [-0.0, 2.97, 11.52], [2.57, 1.48, 12.65], [5.14, 0.0, 13.7], [0.02, 2.96, 14.76], [2.59, 1.47, 15.8], [-2.53, 4.44, 18.57], [0.04, 2.96, 18.05], [2.62, 1.48, 18.79], [0.07, 2.98, 33.11], [1.78, 0.02, 30.86], [3.5, 0.02, 29.57], [0.07, 2.99, 28.27], [1.78, 0.02, 26.01], [0.07, 2.99, 23.73], [3.49, 0.02, 22.43], [1.77, 0.0, 21.17], [0.07, 0.01, 33.11], [-0.79, 1.5, 30.86], [0.92, 1.5, 29.57], [0.07, 0.02, 28.27], [-0.79, 1.5, 26.01], [0.07, 0.02, 23.73], [0.93, 1.5, 22.43], [-0.78, 1.5, 21.17], [2.64, 1.5, 33.11], [1.78, 2.99, 30.86], [-1.65, 2.99, 29.57], [2.64, 1.5, 28.27], [1.78, 2.99, 26.01], [2.64, 1.5, 23.73], [-1.65, 2.98, 22.43], [1.77, 2.98, 21.17]], "largest_force_eV_per_A": 0.021}, "notes_on_the_results": {"warnings": ["The joined cell has rearranged, moving an atom of Hg in YbHg by 1.7 Å, and another search could end elsewhere."]}, "run_times": ["structure search with the learned potential PET-MAD and D3 (36 atoms): 70 s on 16 vCPUs (Intel Xeon).", "r²SCAN+rVV10 relaxation of a slab in our DFT code, 5 runs (12 to 36 atoms): 86 to 743 s each on 16 vCPUs (AMD EPYC, Intel Xeon).", "r²SCAN+rVV10 single point of a slab in our DFT code, 5 runs (12 to 36 atoms): 50 to 302 s each on 16 vCPUs (AMD EPYC).", "r²SCAN+rVV10 relaxation of a slab in our DFT code, 2 runs (24 atoms): 31 to 40 s each on 16 vCPUs (AMD EPYC).", "r²SCAN+rVV10 single point of a slab in our DFT code, 2 runs (24 atoms): 22 to 29 s each on 16 vCPUs (AMD EPYC, Intel Xeon)."]}